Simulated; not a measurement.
{"formula": "ZnGeTeO6", "space_group": "P-31c", "property": "orbital make-up of the electronic states", "method": {"name": "r²SCAN, with Löwdin's projections of the states", "program": "our DFT code", "known_error": "In our tests on 61 crystals, our DFT code and VASP agreed within 0.05 eV on a centre and 1 point on a share nine times in ten, but another choice of orbitals often changes a share by 10 to 60% of itself, and typically moves a centre by 0.1 eV, or by 0.3 for an early metal's d and 0.7 for a metal's p."}, "notes": ["Our DFT code projects the states on free atoms' orbitals, made orthogonal by Löwdin's method, and our own script averages over energy, so counts and shares are approximate.", "A shell's centre is the mean energy of the middle 80% of its filled states, over all its element's atoms, and its marks are the means around their 10% and 90% points. Its count includes its share of the bonds, so a formally empty shell has one too.", "What a shell has below the lowest energy that is counted, as in the 2s bands of N, O and F, is left out, so its count can be short.", "In our tests against measurement (in arXiv:1505.05245 and arXiv:2007.11150), r²SCAN put the d states of Zn and Cd 1.6 to 3.2 eV too high.", "Energies are from the valence-band top, and states are counted down to −12 eV, or −17 for Zn 3d, Ge 4s and Te 5s. A shell may have gaps between its marks, so its centre is a mean and needn't be a level. Weight in a distant band can pull a mark far out, and the centre too.", "The shares of the highest filled and the lowest empty state are means over any states that are degenerate with them. Those within 0.3 eV can differ, since a flatter band nearby can outweigh that state.", "These states are calculated without spin–orbit coupling, which would split Te 5p.", "The remaining notes are on the crystal's structure and ground state.", "The gap in r²SCAN is typically 20 to 30% too narrow, by our tests."], "caution": "Some of these results are doubtful; see the notes after them.", "values": {"filled_shells": {"Zn 3d": {"electrons_per_atom": 10.0, "centre_eV": -3.83, "lower_mark_eV": -4.8, "upper_mark_eV": -2.1}, "Ge 4s": {"electrons_per_atom": 0.6, "centre_eV": -7.56, "lower_mark_eV": -9.9, "upper_mark_eV": -5.9}, "Ge 4p": {"electrons_per_atom": 0.9, "centre_eV": -4.49, "lower_mark_eV": -6.1, "upper_mark_eV": -2.5}, "Te 5s": {"electrons_per_atom": 0.7, "centre_eV": -9.57, "lower_mark_eV": -10.1, "upper_mark_eV": -7.4}, "Te 5p": {"electrons_per_atom": 1.2, "centre_eV": -5.26, "lower_mark_eV": -6.2, "upper_mark_eV": -3.0}, "O 2p": {"electrons_per_atom": 5.0, "centre_eV": -2.55, "lower_mark_eV": -6.3, "upper_mark_eV": -0.4}}, "shares_within_0.3_eV_of_the_valence_band_top_percent": {"O 2p": 96, "Zn 3d": 3, "the rest": 1}, "shares_within_0.3_eV_of_the_conduction_band_bottom_percent": {"Te 5s": 21, "O 2p": 20, "Ge 4s": 11, "the rest": 48}, "shares_of_the_highest_filled_state_percent": {"O 2p": 97, "Zn 3d": 2, "the rest": 1}, "shares_of_the_lowest_empty_state_percent": {"Te 5s": 20, "O 2p": 16, "Ge 4s": 11, "the rest": 52}}, "structure": {"cell": {"a": 4.982, "c": 9.027}, "sites": [["Zn", "2b", 0, 0, 0], ["Ge", "2c", "1/3", "2/3", 0.25], ["Te", "2d", "2/3", "1/3", 0.25], ["O", "12i", -0.0048, 0.355, 0.6347]], "relaxed_in": "r²SCAN", "starting_structure": "a guess, made by putting other elements into a known structure and scaling its cell"}, "ground_state": {"method": "r²SCAN", "program": "our DFT code", "energy_above_hull_meV_per_atom": 9, "magnetic_order": "none"}, "notes_on_the_results": {"notes": ["The rest of the states lies in shells that aren't named, such as most elements' outer s, or in no orbital, as between the atoms. At the conduction-band bottom it is so large that the named shells are a poor description. Most metals' empty p shells aren't projected on, so their neighbours' counts and shares take in part of that weight."]}, "run_times": {"this_property": ["Our DFT code, r²SCAN single point with density of states (18 atoms, 108 k-points, 1,014-point k-mesh for the density of states): 15 s on 16 vCPUs (AMD EPYC)."]}}